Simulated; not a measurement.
{"formula": "Ba4PbSe5", "space_group": "I4", "property": "orbital make-up of the electronic states", "method": {"name": "r²SCAN+rVV10, with Löwdin's projections of the states", "program": "our DFT code", "known_error": "In our tests on 61 crystals, our DFT code and VASP agreed within 0.05 eV on a centre and 1 point on a share nine times in ten, but another choice of orbitals often changes a share by 10 to 60% of itself, and typically moves a centre by 0.1 eV, or by 0.3 for an early metal's d and 0.7 for a metal's p."}, "notes": ["Our DFT code projects the states on free atoms' orbitals, made orthogonal by Löwdin's method, and our own script averages over energy, so counts and shares are approximate.", "A shell's centre is the mean energy of the middle 80% of its filled states, over all its element's atoms, and its marks are the means around their 10% and 90% points. Its count includes its share of the bonds, so a formally empty shell has one too.", "Energies are from the valence-band top, and states are counted down to −17 eV. A shell may have gaps between its marks, so its centre is a mean and needn't be a level. Weight in a distant band can pull a mark far out, and the centre too.", "The shares of the highest filled and the lowest empty state are means over any states that are degenerate with them. Those within 0.3 eV can differ, since a flatter band nearby can outweigh that state.", "The rest of the states lies in shells that aren't named, such as most elements' outer s, or in no orbital, as between the atoms. Most metals' empty p shells aren't projected on, so their neighbours' counts and shares take in part of that weight.", "The empty d shell of Ba is projected on for the shares, and not for the counts.", "The d shell of Ba is wide enough to take in part of the neighbours' states, so its weight in the filled states can be too high.", "These states are calculated without spin–orbit coupling, which would split Ba 5p, Pb 6p and Se 4p.", "The remaining notes are on the crystal's structure and ground state.", "The gap in r²SCAN+rVV10 is typically 20 to 30% too narrow, by our tests.", "With spin–orbit coupling a gap in r²SCAN+rVV10 is usually too narrow, so it needn't be nearer the real one than the gap without."], "values": {"filled_shells": {"Ba 5p": {"electrons_per_atom": 6.0, "centre_eV": -11.92, "lower_mark_eV": -12.5, "upper_mark_eV": -10.8}, "Pb 6s": {"electrons_per_atom": 1.9, "centre_eV": -6.65, "lower_mark_eV": -8.2, "upper_mark_eV": -2.0}, "Pb 6p": {"electrons_per_atom": 1.7, "centre_eV": null, "lower_mark_eV": null, "upper_mark_eV": -1.1}, "Se 4p": {"electrons_per_atom": 5.3, "centre_eV": -0.93, "lower_mark_eV": -2.0, "upper_mark_eV": -0.3}}, "shares_within_0.3_eV_of_the_valence_band_top_percent": {"Se 4p": 78, "Ba 5d": 9, "Pb 6s": 8, "Pb 6p": 1, "the rest": 3}, "shares_within_0.3_eV_of_the_conduction_band_bottom_percent": {"Ba 5d": 86, "Pb 6p": 7, "Se 4p": 3, "the rest": 4}, "shares_of_the_highest_filled_state_percent": {"Se 4p": 63, "Pb 6s": 18, "Ba 5d": 15, "Pb 6p": 3, "the rest": 2}, "shares_of_the_lowest_empty_state_percent": {"Ba 5d": 96, "Se 4p": 1, "the rest": 3}}, "structure": {"cell": {"a": 10.306, "c": 6.564}, "sites": [["Ba", "8c", 0.0999, 0.2988, 0], ["Pb", "2a", 0, 0, 0.4761], ["Se", "2a", 0, 0, 0.0365], ["Se", "8c", 0.0973, 0.2936, 0.4992]], "relaxed_in": "r²SCAN+rVV10", "starting_structure": "a calculated one from the Alexandria database"}, "ground_state": {"method": "r²SCAN+rVV10", "program": "our DFT code", "energy_above_hull_meV_per_atom": 10, "magnetic_order": "none"}, "notes_on_the_results": {"notes": ["Part of Pb 6p lies far down, among the s bands, which pull its lower mark down to −9.6 eV, and can pull its centre too, which comes out at −2.34 eV, so neither is given as a value.", "The highest energy at which Ba 5p holds most of the states is −11.76 eV, and the next band begins 0.25 eV above that."]}, "run_times": {"this_property": ["Our DFT code, r²SCAN+rVV10 single point with density of states, 2 runs (10 atoms, 5×5×5 k-mesh, 10×10×10 k-mesh for the density of states): 40 to 43 s each on 16 vCPUs (AMD EPYC).", "Of these, the runs added for the analysis of the shells (methods run: r²SCAN+rVV10) used 11 vCPU-minutes.", "Of these, the runs added for the analysis of the band edges (methods run: r²SCAN+rVV10) used 11 vCPU-minutes.", "A calculation may also rest on runs that weren't added for it."]}}